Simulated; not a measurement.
{"formula": "Cu3Ru4O12", "space_group": "Im-3", "property": "magnetic ground state among collinear orders", "method": {"name": "r²SCAN+U (U = 3 eV on Cu)", "program": "dft", "known_error": "It can choose the wrong order, or give one to a crystal that really has none, and on three antiferromagnets of divalent Cu in our tests, r²SCAN with a U made the strongest coupling 1.3 to 1.9 times the measured one. Its competing phases and elements may have used one too. Put on one zero, their energies agreed within 0.13 meV per atom in nine of ten, but about one magnetic run in fifty ended in another state."}, "notes": ["The moments are spins alone, and a site's is that within a sphere whose radius is about 0.4 of its atom's shortest bond. That holds only a third to three quarters of a 4d or 5d ion's spin."], "caution": "Some of these results are doubtful; see the notes after them.", "values": {"magnetic_order": "ferrimagnetic", "kind_of_order_is_decided_in_this_method": true, "net_moment_μB_per_formula_unit": 7.0, "magnetisation_T": 0.41, "site_moments_μB": {"Cu": -0.52, "Ru": 1.22, "O": 0.16}, "spin_polarisation_at_fermi_level_percent": -100, "whole_band_gap_of_the_insulating_spin_eV": 0.95, "list_of_orders": [{"order": "the ground state's order (spins opposed in all of the Cu–Ru pairs at 3.19 Å, none of the Cu–Cu pairs at 3.68 Å and none of the Ru–Ru pairs at 3.68 Å)", "energy_meV_per_magnetic_atom": 0}, {"order": "spins opposed in 3/4 of the Cu–Ru pairs at 3.19 Å, none of the Cu–Cu pairs at 3.68 Å and half of the Ru–Ru pairs at 3.68 Å", "energy_meV_per_magnetic_atom": 28}, {"order": "spins opposed in 7/12 of the Cu–Ru pairs at 3.19 Å, 2/3 of the Cu–Cu pairs at 3.68 Å and half of the Ru–Ru pairs at 3.68 Å", "energy_meV_per_magnetic_atom": 35}]}, "structure": {"cell": {"a": 7.357}, "sites": [["Cu", "6b", 0, 0.5, 0.5], ["Ru", "8c", 0.25, 0.25, 0.25], ["O", "24g", 0, 0.1811, 0.3134]], "relaxed_in": "r²SCAN+U (U = 3 eV on Cu)", "starting_structure": "a calculated one from the Alexandria database"}, "ground_state": {"method": "r²SCAN+U", "program": "dft", "energy_above_hull_meV_per_atom": 0}, "notes_on_the_results": {"notes": ["By their coarse meshes of k-points, the list's energies can be several meV off.", "The polarisation is averaged over about 0.1 eV, and is negative since it favours the minority spin.", "Spins are opposed in all of the Cu–Ru pairs at 3.19 Å and in none of the Cu–Cu pairs at 3.68 Å.", "This is the lowest state found from 15 collinear starts. The list's distances and energies, per Cu or Ru atom, are from rougher runs with fewer k-points, on the structure relaxed from parallel spins. Some spins of a parallel start turned over by themselves, so there is no relaxed parallel state to compare with. The list leaves out further states, from +39 up.", "The electrons with a U may settle in several states, and this is the lowest that a search found in this cell.", "It is a half-metal, with its gap in the majority spin.", "The crystal comes out as a metal with its U, which suits insulators: a U favours moments, and an order of charges or orbitals that would open a gap can be missed.", "The ground state leaves out spin–orbit coupling, which is strong on Ru, and can change or remove the moments, and with them the order and any gap."]}}